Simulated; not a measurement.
{"formula": "Na2PtSe2", "space_group": "Cmc2_1", "property": "point defect", "of": {"defect": "Ca on Na's site", "site": ["Na", "4a", 0, 0.0618, 0]}, "method": {"name": "HSE06 supercell at one k-point, with the atoms held where r²SCAN left them after a search in PBEsol, and corrected for its size", "program": "VASP 6.6.1, with our DFT code for the band gap and the permittivities, our DFT code for the step to the valence-band top, and pydefect 0.10.1 for the correction", "known_error": "Twenty donors' levels were 0.13 eV from measured ones on average, but the eight deeper than 0.1 eV were 0.3 off and the worst 1.2. Any check of this hybrid's levels against measurement, here or in the notes, used r²SCAN's step from the supercell's highest filled level to the valence-band top. None was repeated with the hybrid's own step, which is used here. That step is calculated in our DFT code, and is taken to be the same in VASP."}, "notes": ["Charges from +1 to −1 were calculated, in a supercell of 50 atoms whose images lie 10.7 Å apart. There, at one mean-value k-point, away from Γ, VASP relaxed twelve defect structures with PBEsol, and then, with r²SCAN, the best at each charge that the defect held. A relaxation stops, often at its first step in the second functional, once it is predicted to gain under 4 meV more in the first or 8 meV in the second, and that gain is counted. One that runs out of steps may have up to 50 meV left. The size correction (after Kumagai and Oba) uses a static permittivity of 7.9 to 16.2 by axis. Of two sites it is on the one that is lowest at a charge of +1, by 0.01 eV in PBEsol. Its other charges were started only there, and on another site its levels may differ.", "This Ca has its usual valence at a charge of +1, so at −1 the last electrons may be trapped on the host's atoms beside it. Only the nearest neighbours are listed, so longer bonds may be left out.", "The remaining notes are on the crystal's structure and ground state.", "The gap in r²SCAN is typically 20 to 30% too narrow, by our tests."], "values": {"host_band_gap_eV": 1.83, "stable_charges": [1, -1], "further_charges_may_be_stable": true, "transition_levels": [{"charges": "+1/-1", "above_valence_band_eV": 1.67, "below_conduction_band_eV": 0.16}]}, "structure": {"cell": {"a": 3.709, "b": 10.748, "c": 11.309}, "sites": [["Na", "4a", 0, 0.0618, 0], ["Na", "4a", 0, 0.3253, 0.2287], ["Pt", "4a", 0, 0.3632, 0.882], ["Se", "4a", 0, 0.0511, 0.2611], ["Se", "4a", 0, 0.2225, 0.503]], "relaxed_in": "r²SCAN", "starting_structure": "a calculated one from the Materials Project"}, "ground_state": {"method": "r²SCAN", "program": "our DFT code", "energy_above_hull_meV_per_atom": 0, "magnetic_order": "none"}, "notes_on_the_results": {"notes": ["VASP then ran HSE06 on two of the defect's structures and on the perfect cell, with the atoms held. Those are the states that were stable in r²SCAN or might become so, and the hybrid hasn't tested any other charge. The valence-band top is the perfect cell's highest level, moved by HSE06's own step from its k-point to the true top, and the gap of 1.8 eV is HSE06's by our DFT code. These values leave out spin–orbit coupling, which narrows the ground state's gap by 0.02 eV. The step from the perfect cell's highest filled level to the valence-band top is 0.20 eV, by two HSE06 runs in our DFT code on r²SCAN's structures: the perfect supercell at its one k-point, and the crystal's own cell on a k-mesh. Having only one k-point shifts that level, usually downwards through the exact exchange, and counting the step from it cancels that error.", "As the Fermi level rises through the gap, the defect's charge goes from +1 to −1. (+1/−1) lies 1.67 eV above the valence-band top and 0.16 eV below the conduction-band bottom. It takes more than one electron at once, but there the charge 0 lies 0.10 eV higher by a hydrogen-like estimate, so near that a negative U isn't shown.", "Counting from the valence-band top, the study from r²SCAN's energies, in the same gap, has (+1/−1) at 1.58 eV.", "At a charge of +1, it has 5 Se at 2.91 to 3.01 Å and 3 Pt at 3.07 to 3.40 Å, where Na had 5 Se at 2.95 to 3.06 Å and 3 Pt at 3.13 to 3.50 Å. At a charge of −1, it has 5 Se at 2.88 to 3.15 Å and 2 Pt at 3.11 Å, where Na had 5 Se at 2.95 to 3.06 Å and 3 Pt at 3.13 to 3.50 Å (of which 1 Pt is now 4.74 Å away), and one Pt atom has moved 1.6 Å away from the defect's site.", "At a charge of −1 the extra electrons spread widely from each of the search's usual starting structures that settled in PBEsol, whose conduction band lies too low. So four distorted starting structures were relaxed again at a k-point where that band lies 0.21 eV higher. The lowest structure that kept those electrons localised was relaxed in r²SCAN at the usual k-point, and kept them there too.", "The remaining notes are on the crystal's structure and ground state.", "An estimate puts this formula's other structure higher. It rests on a stored DFT result in our DFT code's r²SCAN+rVV10, shifted by a fit to the scale of our DFT code's r²SCAN. Only the shift depends on a structure that a learned potential relaxed."]}, "run_times": {"this_property": ["Our DFT code, r²SCAN single point (10 atoms, 48 k-points): 9 s on 4 vCPUs (AMD EPYC).", "Our DFT code, HSE06 single point with band energies (10 atoms, 96 k-points, bands at 4 k-points): 2.0 min on 16 vCPUs (AMD EPYC).", "Our DFT code, r²SCAN single point with band energies (10 atoms, 96 k-points, bands at 4 k-points): 14 s on 4 vCPUs (AMD EPYC).", "Our DFT code, r²SCAN DFPT Γ-point phonons, permittivity and Born charges with their ground state (10 atoms, 80 k-points, further k-points of its own for the field's response): 51 s on 16 vCPUs (AMD EPYC).", "pydefect, finite-size charge corrections, 14 runs: 2 to 5 s each on 4 vCPUs, summing to 36 s.", "Our DFT code, HSE06 single point of the perfect supercell for the step to the valence-band top (50 atoms, 1 k-point): 40 s on 16 vCPUs (Intel Xeon).", "Our DFT code, HSE06 single point with band edges for the step to the valence-band top (10 atoms, 105 k-points): 65 s on 16 vCPUs (Intel Xeon).", "Its runs, timed or not, include those on the perfect crystal, and the semilocal search for the defect's structures."]}}